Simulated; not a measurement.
{"formula": "Ti2MoFe5B2", "space_group": "P4/mbm", "property": "magnetic ground state among collinear orders", "method": {"name": "r²SCAN", "program": "dft", "known_error": "On metals of V to Ni other than oxides and halides in our tests, it told rightly whether a magnet has a net moment or is an antiferromagnet in 82 of 96, made strong magnets' net moments 14% too large on average, and gave moments to 13 of 22 that have no magnetic order. Its competing phases and elements may have used any of our builds. Put on one zero, their energies agreed within 0.13 meV per atom in nine of ten, but about one magnetic run in fifty ended in another state."}, "notes": ["r²SCAN puts the magnetic metals Cr, Fe and Co too low in energy beside many of their compounds, so one that has been made can seem unstable, most of all where that element is among its competing phases."], "structure": {"cell": {"a": 8.631, "c": 2.869}, "sites": [["Ti", "4g", 0.174, 0.674, 0], ["Mo", "2a", 0, 0, 0], ["Fe", "2c", 0, 0.5, 0.5], ["Fe", "8j", 0.0706, 0.2179, 0.5], ["B", "4g", 0.3797, 0.8797, 0]], "relaxed_in": "r²SCAN", "starting_structure": "a calculated one from the Alexandria database"}, "values": {"magnetic_order": "none", "kind_of_order_is_decided_in_this_method": true, "net_moment_μB_per_formula_unit": 0.0}, "ground_state": {"method": "r²SCAN", "program": "dft", "energy_above_hull_meV_per_atom": 192}, "notes_on_the_results": {"notes": ["No lower state came from starting with parallel or opposed spins."]}}